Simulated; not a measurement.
{"formula": "Ti3PdAl2", "space_group": "Cmmm", "property": "a calculation that gave no result", "of": {"calculation": "magnetocrystalline anisotropy", "settings": {"functional": "r2SCAN", "self-consistent": false}}, "method": {"name": "magnetocrystalline anisotropy, for the crystal as relaxed in r²SCAN", "program": "dft"}, "notes": ["The remaining notes are on the crystal's structure and ground state.", "r²SCAN can give a metal moments that are too large, or that the real one lacks, and can choose the wrong order."], "structure": {"cell": {"a": 3.843, "b": 11.884, "c": 4.189}, "sites": [["Ti", "2a", 0, 0, 0], ["Ti", "4i", 0, 0.3315, 0], ["Pd", "2c", 0.5, 0, 0.5], ["Al", "4j", 0, 0.1593, 0.5]], "relaxed_in": "r²SCAN", "starting_structure": "a calculated one from the Alexandria database"}, "ground_state": {"method": "r²SCAN", "program": "dft", "energy_above_hull_meV_per_atom": 1, "magnetic_order": "antiferromagnetic"}, "notes_on_the_results": {"notes": ["The anisotropy is not settled, since the spins' response to spin–orbit coupling could not be solved."]}, "run_times": {"this_calculation": ["r²SCAN single point with force-theorem magnetic anisotropy, stopped by an error (12 atoms, 300 k-points, spin-polarised): 35 s on 16 vCPUs (AMD EPYC)."]}}